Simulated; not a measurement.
{"formula": "Sc5Ga3", "space_group": "P6_3/mcm", "property": "relaxed structure and ground state", "method": {"name": "MS2", "program": "VASP 6.6.1", "in_general": "The crystal is relaxed with density functional theory in VASP, a plane-wave PAW code, using MS2, a meta-GGA functional, with spin. DFT starts from a learned potential's guess (PET-MAD or PET-OMat) where that lies near the starting structure, and from the starting structure too where the guess goes far. A few collinear magnetic orders are tried wherever a moment survives, and the relaxation keeps the starting symmetry unless such an order lowers it. All this is at 0 K, for perfectly ordered crystals, without zero-point energy, spin–orbit coupling, a Hubbard U or long-range dispersion forces. VASP gives the energies, forces and stresses, and our own optimiser moves the atoms and the cell, with the stress corrected for the finite cutoff. In our tests, runs on one structure settled in states up to 0.17 eV per atom apart, and volumes were up to 8% too small."}, "values": {"volume_Å3_per_atom": 20.77, "density_g_per_cm3": 4.34, "formation_energy_eV_per_atom": -0.55, "band_gap_eV": 0.0, "magnetic_order": "none"}, "structure": {"cell": {"a": 8.066, "c": 5.897}, "sites": [["Sc", "4d", "1/3", "2/3", 0], ["Sc", "6g", 0.2404, 0, 0.25], ["Ga", "6g", 0.5993, 0, 0.25]], "relaxed_in": "MS2", "starting_structure": "a calculated one from the Materials Project", "before_relaxation": {"space_group": "P6_3/mcm", "cell": {"a": 8.092, "c": 5.948}, "sites": [["Sc", "4d", "1/3", "2/3", 0], ["Sc", "6g", 0.2447, 0, 0.25], ["Ga", "6g", 0.603, 0, 0.25]]}}, "notes_on_the_results": {"notes": ["Relaxed Sc₅Ga₃: space group P6_3/mcm, 16 atoms in the primitive cell, 20.77 Å³ per atom, 4.34 g/cm³", "Neighbours: Sc1 has 6 Ga at 2.87 Å and 8 Sc (2 at 2.95 and 6 at 3.46 Å). Sc2 has 5 Ga (2 at 2.82, 1 at 2.89 and 2 at 3.22 Å) and 10 Sc (2 at 3.36, 4 at 3.46 and 4 at 3.53 Å). Ga has 9 Sc at 2.82 to 3.22 Å. The shortest Ga–Ga distance is 3.36 Å.", "Formation energy: −0.550 eV per atom, from hcp Sc (space group P6_3/mmc, ferromagnetic in MS2, unlike the real metal) and α-Ga (space group Cmce).", "Magnetism: no moments. No lower state came from starting with parallel or opposed spins.", "Band gap (MS2): none, so it is a metal. The density of states at the Fermi level, averaged over about 0.1 eV, is 1.15 per eV per atom."]}, "run_times": {"this_calculation": ["The learned potential PET-MAD, first guess at the structure, which DFT may not use (16 atoms): 12 s on 4 vCPUs (Intel Xeon).", "VASP, MS2 single point, 2 runs (16 atoms, light settings): 12 min (96 k-points) and 16 min (3×3×3 k-mesh, spin-polarised) on 4 vCPUs (AMD EPYC).", "VASP, MS2 single point, 8 runs: from 5.1 min (16 atoms, 96 k-points, spin-polarised, light settings) to 74 min (32 atoms, 48 k-points, spin-polarised, light settings) on 16 vCPUs, summing to 2.3 h.", "The learned potential PET-OMat, finite-difference Hessian to precondition DFT's relaxation (16 atoms): 10 s on 4 vCPUs (AMD EPYC).", "VASP, MS2 relaxation (16 atoms, 80 k-points, 5 steps): 18 min on 16 vCPUs (AMD EPYC).", "VASP, MS2 single point with band energies (16 atoms, 175 k-points, bands at 64 k-points): 13 min on 16 vCPUs (AMD EPYC).", "Together these used 48 vCPU-hours."]}}